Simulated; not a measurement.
{"formula": "FeBO3", "space_group": "R-3c", "property": "the electronic and static permittivities, Born charges and optical vibrations at Γ", "method": {"name": "the dielectric response, starting from the crystal as relaxed in PBEsol", "program": "our DFT code", "run_in": "PBEsol", "as_run": ["Our DFT code calculated the response to a field and the vibrations at Γ by perturbation theory in PBEsol, for the relaxed crystal, in its magnetic order."], "by_quantity": ["birefringence: PBEsol, of the electrons alone, at long wavelengths; in size", "refractive index: PBEsol, of the electrons alone, at long wavelengths"], "in_general": "Perturbation theory gives the electronic permittivity and, except in most magnets, the Born charges. Where it can't take the ground state's functional, another stands in. Harmonic vibrations give the ions' part. Against measurements, r²SCAN's electronic permittivity was typically 5% off (HSE06's 2%), at worst 31% high or 66% low, and the top frequency 3%. Across 120 crystals, r²SCAN's static permittivity was typically 4% off below 20, and 21% above. Our DFT code gives the electrons' response and force constants. A repeat uses VASP. Our own scripts take slopes where runs give only forces or Berry phases, impose symmetry and sum rules, find the modes, and apply Gonze and Lee's formulas.", "caveats": ["In our tests r²SCAN's ε∞ was 7% above measurement in GaAs, but 29% in Cu₂O, whose band edge has d states."]}, "notes": ["Our DFT code calculated the response to a field and the vibrations at Γ by perturbation theory in PBEsol, for the relaxed crystal, in its magnetic order."], "caution": "Some of these results are doubtful; see the notes after them.", "values": {"electronic_permittivity": 13.35, "static_permittivity": 34.1, "refractive_index": 3.654, "birefringence": 0.16, "lowest_optical_vibration_at_Γ_in_cm⁻¹": 203, "highest_vibration_at_Γ_without_the_longitudinal_shift_in_cm⁻¹": 1185, "highest_vibration_at_Γ_with_the_longitudinal_shift_in_cm⁻¹": 1258}, "structure": {"cell": {"a": 4.609, "c": 14.345}, "sites": [["Fe", "6b", 0, 0, 0], ["B", "6a", 0, 0, 0.25], ["O", "18e", 0.2998, 0, 0.25]], "relaxed_in": "PBEsol", "starting_structure": "a measured one from the Crystallography Open Database"}, "notes_on_the_results": {"notes": ["Electronic permittivity ε∞, with the ions held: 12.96 in the plane of a and b and 14.14 along c, with a mean of 13.35. Well below the gap and above the vibrations, the mean gives a refractive index of 3.654, and the birefringence is 0.160, with the higher index for a field along c. In PBEsol, whose gaps are usually too narrow, the least direct gap is only 0.68 eV, so the index and the figures that follow from it may be too large. In our tests r²SCAN's ε∞ was 7% above measurement in GaAs, but 29% in Cu₂O, whose band edge has d states.", "Born charges in e, as means over directions: Fe +5.20, B +2.88 (principal values +0.99, +3.82 and +3.82), O −2.69 (principal values −3.56, −3.27 and −1.24).", "Static permittivity, with the ions free and the cell held: 32.2 in the plane of a and b and 37.9 along c, with a mean of 34.1. Of the 20.8 that the ions add to the mean, 6.15 comes from the vibration at 205 cm⁻¹ (kinetic energy 48% O and 46% Fe), 5.53 from that at 323 cm⁻¹ (71% O and 25% Fe) and 3.19 from that at 245 cm⁻¹ (54% Fe and 46% O). The lowest vibration that adds 0.1 or more is at 203 cm⁻¹ (72% Fe and 27% O), and adds 2.49. The polar vibrations' mean frequency, weighted by what each adds and taken over inverse squares, is 252 cm⁻¹.", "Optical vibrations at Γ, without the longitudinal shift, run from 203 to 1185 cm⁻¹, and number 27. The lowest one's kinetic energy is 72% Fe and 27% O, and the highest one's 75% B and 25% O. With the field that a long polar wave brings, the highest frequency in any direction is 1258 cm⁻¹."], "on_the_method": {"caveats": ["In PBEsol, whose gaps are usually too narrow, the least direct gap is only 0.68 eV, so the index and the figures that follow from it may be too large."]}}, "run_times": {"this_calculation": ["Our DFT code, PBEsol DFPT Γ-point phonons, permittivity and Born charges with their ground state (10 atoms, 448 k-points, 8×8×8 k-mesh for the field's response in a reduced basis, spin-polarised): 2.6 min on 16 vCPUs (AMD EPYC)."]}}